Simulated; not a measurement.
{"formula": "LuBi3O4Cl4", "space_group": "Amm2", "property": "refractive index and optical absorption", "method": {"name": "r²SCAN+rVV10 by independent particles, moved to HSE06's gap, without excitons, local fields, phonons or spin–orbit coupling", "program": "dft", "known_error": "In our tests on 54 crystals with direct gaps over 1.2 eV, it missed the refractive index measured below the gap by 3% on average, while Abbe numbers were about a quarter too high, and absorption near the edge was often only half the measured."}, "notes": ["Local fields would lower the index and the absorption most for light polarised perpendicular to its layers. In our tests on four layered semiconductors, that index less the one within the layers was 0.2 to 0.6 too high, so a large birefringence may be half the real one, and a small one many times too small or of the wrong sign. If p, d or f levels of Bi form a band edge, spin–orbit coupling mixes them, which can brighten a weak or forbidden transition, though not one that parity forbids, and can shrink the spread between polarisations.", "r²SCAN puts lutetium's filled 4f level too high, so it may form the valence top here or mix into it, where a real crystal's doesn't.", "The onsets share the error of HSE06's gap. In our tests on 56 compounds of Tl, Pb or Bi, HSE06 without spin–orbit coupling missed the measured gap by 0.5 eV on average, and was usually too wide.", "Coordinates of k are in the reciprocal axes of the conventional cell.", "The remaining notes are on the crystal's structure and ground state.", "Without spin–orbit coupling, a wide gap in r²SCAN+rVV10 of an oxide of Bi is typically within about 10% of the measured edge of absorption.", "With spin–orbit coupling a gap in r²SCAN+rVV10 is usually too narrow, so it needn't be nearer the real one than the gap without."], "caution": "Some of these results are doubtful; see the notes after them.", "structure": {"cell": {"a": 3.809, "b": 7.727, "c": 14.831}, "sites": [["Lu", "2a", 0, 0, 0], ["Bi", "2a", 0, 0, 0.4967], ["Bi", "4e", 0.5, 0.2467, 0.164], ["O", "2b", 0.5, 0, 0.0814], ["O", "2b", 0.5, 0, 0.5781], ["O", "4d", 0, 0.25, 0.0778], ["Cl", "2a", 0, 0, 0.2611], ["Cl", "2a", 0, 0, 0.7539], ["Cl", "4e", 0.5, 0.2184, 0.9097]], "relaxed_in": "r²SCAN+rVV10", "starting_structure": "a calculated one, made by putting other elements into a structure from the Materials Project or the Crystallography Open Database and relaxing it with the learned potential PET-OMat"}, "values": {"refractive_index_at_long_wavelengths": 2.24, "electronic_permittivity": 5.04, "refractive_index_at_589_nm": 2.32, "refractive_index_at_589_nm_by_polarisation": {"along a": 2.36, "along b": 2.37, "along c": 2.22}, "birefringence_at_long_wavelengths": 0.136, "birefringence_at_589_nm": 0.15, "abbe_number": 25, "onset_of_direct_absorption_at_1_per_μm_eV": 4.3, "onset_above_band_gap_eV": 0.45, "onset_of_direct_absorption_at_10_per_μm_eV": 5.19, "direct_absorption_at_589_nm_per_μm": 0, "efficiency_of_an_ideal_solar_cell_0.5_μm_thick_by_direct_absorption_percent": 0.0}, "ground_state": {"method": "r²SCAN+rVV10", "program": "dft", "energy_above_hull_meV_per_atom": 7, "magnetic_order": "none"}, "notes_on_the_results": {"notes": ["Every transition is moved up by 0.60 eV, which makes the least direct gap 3.85 eV, as in HSE06. That is also its band gap.", "The transition across r²SCAN+rVV10's least direct gap, at the zone-boundary point k = (0, 0, 1), is weak: its Kane energy 2|p|²/m is 0.09 eV, as a mean over polarisations (0.00 along a, 0.27 along b and 0.00 along c). The first transition at that point whose mean Kane energy is 1 eV or more lies 0.32 eV higher.", "Direct absorption that is under 1 per μm, but can still matter in a thick piece, begins at the least direct gap of 3.85 eV.", "Some polarisation reaches 1 per μm at 4.19 eV, and at 4.86 eV all of them do, a spread of 0.67 eV. By axis, it is first reached at 4.79 eV along a, 4.86 eV along b and 4.19 eV along c.", "Up to 11 eV, the mean ε₂, smoothed by 0.1 eV, has a peak of 11 at 6.4 eV.", "Spin–orbit coupling, which is left out, narrows the least direct gap by 0.45 eV, and may move the onsets by as much."]}, "run_times": {"this_property": ["HSE06 single point with band energies (12 atoms, 32 k-points, bands at 1 k-point): 9 s on 16 vCPUs (AMD EPYC).", "r²SCAN+rVV10 single point with independent-particle optics (12 atoms, 72 k-points, 110 bands, k·p interpolation between the k-points): 83 s on 4 vCPUs (Intel Xeon).", "r²SCAN+rVV10 single point with independent-particle optics (12 atoms, 72 k-points, 1 k-point for the optics, 27 empty bands): 44 s on 4 vCPUs (Intel Xeon).", "Together these used 11 vCPU-minutes."]}}